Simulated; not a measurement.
{"formula": "Ba2FeSbO6", "space_group": "Fm-3m", "property": "magnetocrystalline anisotropy and orbital moments", "method": {"name": "r²SCAN with spin–orbit coupling, in the projected form, by second variation", "program": "dft", "known_error": "On insulators with first-row d³ or high-spin d⁵ ions in our tests, it missed the measured anisotropy by up to 0.35 meV per magnetic atom. On eight of those in the DFT code, second variation missed by up to 0.13 meV, which was half of that crystal's measured value, and gave the wrong sign for one with a tiny anisotropy. r²SCAN has no unique form for spins that can tilt. On 60 random magnets with small cells, in the DFT code but with older PAW data and coarser k-meshes, the spin–orbit part in its multicollinear form, which we trust less, differed from the projected form's by a median of 21%, and had the other sign for 6. In the projected form, second variation came within 10% of self-consistent runs for 56 of the 58 of those that had both."}, "notes": ["The anisotropy is for 0 K, and includes the dipolar energy. We haven't tested the orbital moments against measurements.", "The remaining notes are on the crystal's structure and ground state.", "In our tests on oxides, the gap in r²SCAN with a U missed measured ones by 0.5 eV on average, and was about as often too wide as too narrow.", "r²SCAN+U can choose the wrong magnetic order, or give one to a crystal that really has none."], "structure": {"cell": {"a": 8.111}, "sites": [["Ba", "8c", 0.25, 0.25, 0.25], ["Fe", "4a", 0, 0, 0], ["Sb", "4b", 0.5, 0.5, 0.5], ["O", "24e", 0.253, 0, 0]], "relaxed_in": "r²SCAN+U (U = 2.5 eV on Fe)", "starting_structure": "a calculated one from the Alexandria database"}, "values": {"anisotropy_constant_MJ_per_m3": -0.15, "anisotropy_energy_meV_per_magnetic_atom": -0.13, "easy_plane_at_right_angles_to": "c", "direction_is_clear_of_the_known_error": false, "orbital_moments_μB": {"spins along c": {"Fe": 0.018}, "spins along a": {"Fe": 0.018}}}, "ground_state": {"method": "r²SCAN+U", "program": "dft", "energy_above_hull_meV_per_atom": 0, "magnetic_order": "antiferromagnetic"}, "notes_on_the_results": {"notes": ["In the calculated order, spins are opposed in 2/3 of the Fe–Fe pairs at 5.74 Å and in none at 8.11 Å. The real crystal's pattern can be another.", "Spin–orbit coupling is added to the collinear state by second variation. In r²SCAN the spin moments within atomic spheres are Fe ±3.92, O ±0.08 μB. This calculation leaves out the U, so its moments and gap differ from the ground state's. Without spin–orbit coupling, and on a rough k-mesh, the gap is about 1.6 eV.", "The spins come out lying in the plane at right angles to c. Along c they cost 0.125 meV per magnetic atom more, so K = −0.151 MJ/m³, to within about 0.001 from the k-points and their smearing. In our tests on insulators semilocal functionals have missed by as much as this K, so which direction is easiest is in some doubt. The order has less symmetry than the crystal, and this is for the domain whose spins are reversed by the shortest step along [011] and kept by that along [110].", "In meV per magnetic atom, the energy along a less that along c is made of −0.090 from spin–orbit coupling in second variation and −0.035 from the dipolar fields between the atoms (without a sample's shape). Half the change in each element's spin–orbit energy is Ba +0.000, Fe −0.042, Sb −0.050, O +0.001. That splits what two elements cause together equally between them, and would add up to the first part if second order were exact.", "Orbital moments are means over a site's atoms, projected on orthogonalised (Löwdin) atomic orbitals, in second variation, and positive where parallel to the atom's spin.", "The dipolar part is summed over the spin density of the run without spin–orbit coupling. It leaves out each atom's field on itself, taking an atom to be all the points that lie nearest to it. With touching spheres as the atoms, it would be −0.036 meV per magnetic atom, in place of −0.035.", "In its projected form, r²SCAN sees the spin density only along the direction that is being tested, so a tilt of the spins away from that direction has no exchange field.", "The finest k-mesh has 256 points, with a smearing of 0.05 eV. The directions are compared by their free energies at that smearing. The PAW data and the cutoff, of 594 eV, are the defaults of the DFT code."]}, "run_times": {"this_property": ["r²SCAN single point (20 atoms, 32 k-points, spin-polarised): 22 s on 4 vCPUs (Intel Xeon).", "NumPy and SciPy, dipolar sum over the spin density: 20 s on 4 vCPUs (Intel Xeon).", "r²SCAN single point with force-theorem magnetic anisotropy, continued from the converged state, 2 runs (20 atoms, 32 k-points, spin-polarised): 69 s and 3.2 min (256-point k-mesh for the non-self-consistent bands) on 4 vCPUs (Intel Xeon).", "Together these used 20 vCPU-minutes."]}}